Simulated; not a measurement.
{"formula": "NaScP2O7", "space_group": "P2_1/c", "property": "elastic stiffness", "method": {"name": "r²SCAN, from the stresses under strains of about 1% with the atoms relaxed, at 0 K", "program": "dft", "known_error": "In our tests of r²SCAN on semiconductors and insulators without moments, the bulk modulus was typically 6% from the measured one (167 crystals), and the shear modulus 4%, mostly too high (57)."}, "notes": ["The constants are the independent ones, in Voigt's notation, with x along a and y in the plane of a and b.", "The first three moduli are a polycrystal's, as Hill's means of Reuss's and Voigt's bounds, and they give the sound speeds and the Debye temperature. The hydrostatic bulk modulus is a single crystal's, in the limit of zero pressure. The minimum conductivity is Cahill's estimate of what vibrations alone would carry in the same solid fully disordered, at high temperature, and isn't the crystal's.", "An elastically stable crystal can still have unstable vibrations.", "The remaining notes are on the crystal's structure and ground state.", "The gap in r²SCAN is typically 20 to 30% too narrow, by our tests."], "values": {"bulk_modulus_GPa": 61.2, "shear_modulus_GPa": 34.6, "young_modulus_GPa": 87.5, "poisson_ratio": 0.26, "elastically_stable": true, "elastic_constants_GPa": {"C11": 92.0, "C12": 27.0, "C13": 42.4, "C22": 121, "C23": 37.5, "C33": 134, "C44": 38.7, "C55": 22.9, "C66": 41.3, "C15": 3.3, "C25": -5.6, "C35": 7.9, "C46": -10.9}, "density_g_per_cm3": 2.84, "hydrostatic_bulk_modulus_GPa": 60.1, "bulk_modulus_bounds_GPa": [60.1, 62.4], "shear_modulus_bounds_GPa": [32.7, 36.6], "universal_anisotropy_index": 0.64, "bulk_over_shear_modulus": 1.77, "young_moduli_along_x_y_z_GPa": [76.4, 105, 106], "linear_compressibilities_along_x_y_z_per_TPa": [7.67, 5.37, 3.59], "longitudinal_sound_speed_km_per_s": 6.15, "transverse_sound_speed_km_per_s": 3.49, "mean_sound_speed_km_per_s": 3.88, "debye_temperature_K": 493, "minimum_lattice_thermal_conductivity_W_per_m_K": 1.3}, "structure": {"cell": {"a": 8.863, "b": 5.292, "c": 13.38, "beta": 115.68}, "sites": [["Na", "4e", 0.0472, 0.23, 0.1912], ["Sc", "4e", 0.239, 0.2382, 0.9723], ["P", "4e", 0.1804, 0.7225, 0.1166], ["P", "4e", 0.3318, 0.7454, 0.3525], ["O", "4e", 0.0244, 0.7239, 0.6342], ["O", "4e", 0.1879, 0.0546, 0.5885], ["O", "4e", 0.2008, 0.5996, 0.5355], ["O", "4e", 0.2258, 0.5399, 0.865], ["O", "4e", 0.2459, 0.0079, 0.8456], ["O", "4e", 0.3354, 0.7178, 0.7341], ["O", "4e", 0.4885, 0.2448, 0.5633]], "relaxed_in": "r²SCAN", "starting_structure": "a measured one from the Crystallography Open Database"}, "ground_state": {"method": "r²SCAN", "program": "dft", "energy_above_hull_meV_per_atom": 0, "magnetic_order": "none"}, "run_times": {"this_property": ["r²SCAN relaxation in a fixed cell for the elastic constants, 9 runs (44 atoms, 36 k-points): from 34 s (6 steps) to 61 s (8 steps) on 16 vCPUs (AMD EPYC), summing to 6.8 min."]}}